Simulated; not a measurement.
{"formula": "RhGeTe3", "space_group": "R-3", "property": "point defect", "of": {"defect": "Ge vacancy"}, "method": {"name": "r²SCAN+rVV10 supercell at one k-point, searched from several starting structures in PBEsol, corrected for its size, and set against HSE06's band edges", "program": "VASP 6.6.1, with our DFT code for the band edges and the permittivity, and pydefect 0.10.1 for the correction"}, "notes": ["Charges from +2 to −2 were calculated, in a supercell of 50 atoms whose images lie 10.3 Å apart. There, at one mean-value k-point, away from Γ, VASP relaxed eleven defect structures with PBEsol, and then, with r²SCAN+rVV10, the best at each charge that the defect held. A relaxation stops, often at its first step in the second functional, once it is predicted to gain under 4 meV more in the first or 8 meV in the second, and that gain is counted. One that runs out of steps may have up to 50 meV left. The size correction (after Kumagai and Oba) uses a static permittivity of 12 to 21 by axis.", "Two or more of the vacancy's holes can bond the anions around it in many ways, and the search began from few of those. In our tests on cations' vacancies a wider one lowered some states by over 1 eV, and changed the stable charges of 25 of 38, mostly by adding a positive one low in the gap. So at the charges that hold that many holes the energy may be too high, and a stable charge or a level may be missing or wrong. Whether a charge more positive than −1 is stable isn't known, since that turns on an energy that this method can't give.", "Only the nearest neighbours are listed, so longer bonds may be left out.", "The remaining notes are on the crystal's structure and ground state.", "With spin–orbit coupling a gap in r²SCAN+rVV10 is usually too narrow, so it needn't be nearer the real one than the gap without."], "caution": "Some of these results are doubtful; see the notes after them.", "values": {"host_band_gap_eV": 0.6, "stable_charges": [-1, -2], "further_charges_may_be_stable": true, "transition_levels": [{"charges": "-1/-2", "above_valence_band_eV": null, "below_conduction_band_eV": null}], "formation_energy_with_fermi_level_at_valence_band_top_eV": {"-1": null, "-2": 1.21}, "formation_energy_with_fermi_level_in_mid_gap_eV": 0.61, "growth_for_these_energies": {"favours_the_defect": "most", "chemical_potentials_from_elements_at_0_K_eV": {"Ge": -0.13}, "in_equilibrium_with": ["the phases into which the crystal would decompose, in its place", "solid GeTe from Alexandria", "solid Rh₃Te₈ from the Materials Project", "solid Rh₂Ge₃Te₃ from our own calculations"]}}, "structure": {"cell": {"a": 6.815, "c": 19.986}, "sites": [["Rh", "6c", 0, 0, 0.1652], ["Ge", "6c", 0, 0, 0.4403], ["Te", "18f", 0.0042, 0.3801, 0.4192]], "relaxed_in": "r²SCAN+rVV10", "starting_structure": "a calculated one from the Alexandria database"}, "ground_state": {"method": "r²SCAN+rVV10", "program": "our DFT code", "energy_above_hull_meV_per_atom": 26, "magnetic_order": "none"}, "notes_on_the_results": {"notes": ["Aligned by the mean electrostatic potential, HSE06's valence-band top lies 0.14 eV below r²SCAN+rVV10's, and its conduction-band bottom 0.16 eV above r²SCAN+rVV10's, whose gap is 0.30 eV with the supercell's settings. These values leave out spin–orbit coupling, which narrows the ground state's gap by 0.20 eV. Unless it is said below, a deep level stays put while those edges move, so its depth changes by that edge's shift.", "The level (−1/−2) isn't settled: at a charge of −1, no state was found that holds its hole, but with a calculated band mass of 1.6 free-electron masses that would be bound too tightly for a hydrogen-like model. It isn't known whether the defect can turn positive.", "At a charge of −2, one Ge atom nearby moves 1.2 Å, to lie between two empty sites, and then has 6 Te at 2.80 Å.", "These energies put the crystal 26 meV per atom above its competing phases of other formulas, which is within the functional's error, so it is taken as level with them, which narrows the chemical potentials' range or fixes them.", "These further numbers aren't settled. With a calculated band mass of 1.6 free-electron masses, a hydrogen-like model would bind the hole at a charge of −1 by roughly 0.3 eV, though it doesn't hold for so tight an orbit.", "These numbers aren't settled, and are only for information. With the Fermi level at the valence-band top, the formation energy came out at 0.89 eV or less at a charge of 0 and 0.96 eV or less at −1. A bound isn't a run's energy, but that of the next charge with a weakly bound carrier added.", "The remaining notes are on the crystal's structure and ground state.", "In r²SCAN+rVV10, a gap as narrow as this crystal's is often half the real one, or less."], "on_the_method": {"known_error": "This sort of defect wasn't checked systematically, but donors' levels deeper than 0.1 eV were 0.4 eV from measured ones on average, and anion vacancies' 0.6 eV; formation energies were 0.5 eV off for Schottky and Frenkel pairs, nearly all in halides, and a like calculation of neutral oxygen vacancies was 0.8 eV off."}}, "run_times": {"this_property": ["Our DFT code, r²SCAN single point, 2 runs (10 atoms): 9 s (50 k-points) and 17 s (196 k-points) on 4 vCPUs (AMD EPYC).", "Our DFT code, r²SCAN single point with band energies (10 atoms, 98 k-points, bands at 91 k-points): 9 s on 16 vCPUs (AMD EPYC).", "Our DFT code, r²SCAN single point with band energies, 4 runs (10 atoms, 98 k-points): from 13 s (bands at 15 k-points) to 21 s (bands at 45 k-points) on 4 vCPUs (AMD EPYC), summing to 65 s.", "Our DFT code, HSE06 single point with band energies (10 atoms, 4×4×4 k-mesh, bands at 3 k-points): 2.5 min on 16 vCPUs (Intel Xeon).", "Our DFT code, HSE06 single point (10 atoms, 4×4×4 k-mesh): 84 s on 16 vCPUs (Intel Xeon).", "Our DFT code, r²SCAN single point with band energies (10 atoms, 81 k-points, bands at 4 k-points): 15 s on 4 vCPUs (Intel Xeon).", "Our DFT code, r²SCAN DFPT Γ-point phonons, permittivity and Born charges with their ground state (10 atoms, 196 k-points, further k-points of its own for the field's response): 5.4 min on 16 vCPUs (Intel Xeon).", "pydefect, finite-size charge corrections, 9 runs: 2 to 3 s each on 4 vCPUs, summing to 19 s.", "Its runs, timed or not, include those on the perfect crystal, and any on an element, but not those behind its hull of competing phases."]}}